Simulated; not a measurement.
{"formula": "C14H20CoCuN4O12", "space_group": "P-1", "property": "orbital make-up of the electronic states", "method": {"name": "r²SCAN+rVV10, with Löwdin's projections of the states", "program": "our DFT code", "known_error": "In our tests on 61 crystals, our DFT code and VASP agreed within 0.05 eV on a centre and 1 point on a share nine times in ten, but another choice of orbitals often changes a share by 10 to 60% of itself, and typically moves a centre by 0.1 eV, or by 0.3 for an early metal's d and 0.7 for a metal's p."}, "notes": ["Our DFT code projects the states on free atoms' orbitals, made orthogonal by Löwdin's method, and our own script averages over energy, so counts and shares are approximate.", "The remaining notes are on the crystal's structure and ground state.", "r²SCAN binds monovalent Cu in oxides too weakly against divalent Cu and the metal, by about 0.1 eV for each Cu atom in our test against measurement. So it makes Cu₂O unstable against CuO and Cu, though the real one is stable.", "Without a U, the gap in r²SCAN+rVV10 of a compound with moments on an open d shell can be several times too narrow.", "r²SCAN+rVV10 can choose the wrong magnetic order, or give one to a crystal that really has none."], "caution": "The crystal's structure or ground state is in some doubt; see the notes after the results.", "structure": {"cell": {"a": 7.031, "b": 8.321, "c": 9.216, "alpha": 103.3, "beta": 105.87, "gamma": 108.16}, "sites": [["N", "2i", -0.0047, 0.7502, 0.9536], ["N", "2i", 0.3152, 0.1204, 0.0411], ["H", "2i", -0.0042, 0.707, 0.8408], ["H", "2i", 0.1288, 0.7518, 0.0337], ["H", "2i", 0.1791, 0.3498, 0.9132], ["H", "2i", 0.2464, 0.5119, 0.1027], ["H", "2i", 0.2711, 0.3684, 0.4364], ["H", "2i", 0.3257, 0.553, 0.4067], ["H", "2i", 0.3341, 0.0911, 0.9338], ["H", "2i", 0.4072, 0.0739, 0.1125], ["H", "2i", 0.4241, 0.3479, 0.243], ["H", "2i", 0.4653, 0.6086, 0.9005], ["Cu", "1a", 0, 0, 0], ["Co", "1g", 0, 0.5, 0.5], ["C", "2i", 0.1052, 0.8218, 0.438], ["C", "2i", 0.1513, 0.9859, 0.3965], ["C", "2i", 0.2055, 0.3698, 0.0396], ["C", "2i", 0.2562, 0.8647, 0.5983], ["C", "2i", 0.3433, 0.1262, 0.5328], ["C", "2i", 0.387, 0.3173, 0.1144], ["C", "2i", 0.4072, 0.053, 0.66], ["O", "2i", 0.0396, 0.3331, 0.6402], ["O", "2i", 0.0503, 0.0097, 0.2762], ["O", "2i", 0.2046, 0.4472, 0.3979], ["O", "2i", 0.2466, 0.7503, 0.6671], ["O", "2i", 0.43, 0.2841, 0.538], ["O", "2i", 0.4456, 0.8654, 0.2054]], "relaxed_in": "r²SCAN+rVV10", "starting_structure": "a measured one from the Crystallography Open Database"}, "values": {"filled_shells": null, "shares_of_the_band_edges_percent": null}, "ground_state": {"method": "r²SCAN+rVV10", "program": "our DFT code", "energy_above_hull_meV_per_atom": 202, "magnetic_order": "ferrimagnetic", "kind_of_order_is_decided_in_this_method": false}, "notes_on_the_results": {"notes": ["A run for this analysis departs from the ground state's: a moment differs by 1.64 μB. So one of the two isn't converged, or they are in different states. For that reason its figures, which follow, don't count as the crystal's values. Filled states per atom, of the shells that this analysis covers, with their centre, and in brackets their mean energies around the 10% and the 90% mark: N 2p, 4.0 electrons at −6.14 eV (−9.16 to −2.56); H 1s, 0.5 electrons at −6.85 eV (−10.37 to −3.41); Cu 3d, 9.3 electrons at −2.22 eV (−4.60 to −0.97); Co 3d, 7.4 electrons at −0.80 eV (−3.86 to −0.20); C 2p, 2.2 electrons at −6.29 eV (−9.43 to −2.44); O 2p, 4.7 electrons at −4.92 eV (−8.45 to −1.42). Energies are from the valence-band top, and states are counted down to −12 eV. A shell may have gaps between its marks, and a little weight in a distant band can pull either one far out.", "A run for this analysis departs from the ground state's: a moment differs by 1.64 μB. So one of the two isn't converged, or they are in different states. For that reason its figures, which follow, don't count as the crystal's values. States within 0.3 eV of the valence-band top: 58% Co 3d, 15% O 2p, 11% N 2p, 7% Cu 3d, 4% C 2p, 1% H 1s and 3% in other orbitals. The highest filled state itself is 50% N 2p, 32% Cu 3d, 3% H 1s, 3% O 2p, 2% Co 3d, 2% C 2p and 8% in other orbitals. States within 0.3 eV of the conduction-band bottom: 44% C 2p, 37% O 2p, 16% Co 3d and 3% in other orbitals. The lowest empty state itself is 53% C 2p, 41% O 2p, 2% Co 3d, 1% H 1s and 3% in other orbitals. The analysis covers only N 2p, H 1s, Cu 3d, Co 3d, C 2p and O 2p, so any other shell, such as the s of Cu and Co, counts among the other orbitals, however large its part. The other spin's edge lies 0.47 eV below the top and 0.08 eV above the bottom. The top and the bottom have the same spin.", "The remaining notes are on the crystal's structure and ground state.", "The magnetic order is undecided, since the lowest states are too close to rank with confidence."]}, "run_times": {"this_property": ["Our DFT code, r²SCAN+rVV10 single point with density of states, 2 runs (52 atoms, 504-point k-mesh for the density of states, spin-polarised): 9.1 min (48 k-points) and 26 min (120 k-points) on 16 vCPUs (AMD EPYC)."]}}